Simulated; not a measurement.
{"material": "In(101) on Si-ended W₅Si₃(110) (W₅Si₃ structure)", "family": "metal films on silicides and a germanide", "design": {"metal": "In(101)", "substrate": "W5Si3(110):Si"}, "interface": "In(101) on Si-ended W₅Si₃(110) (W₅Si₃ structure)", "metal_structure": "body-centred tetragonal", "model": "A clean film on a clean face, at 0 K. It is strained to a common cell with at least six of its atoms to a layer, and never to a smaller one or a multiple of that, even where the two lattices match, so it usually meets the face at many different sites. The work of adhesion is the work to part them, or twice the metal's surface energy if that is less. The contact angle follows from it by the Young–Dupré equation.", "method": "r²SCAN+rVV10 with PAW at 450 eV, in the DFT code. The learned potential PET-MAD searched for the face's reconstruction and the film's placing, and DFT relaxed the lowest that it found, with the ceramic's lower half held and the film's outer layers rigid. There is no dipole correction. Each material's crystal and surface energy, and an insulator's band edges, were calculated once beforehand, and aren't among this design's timed runs.", "check_against_measurements": {"summary": "No measurement of wetting was found for these crystals, so the values are unchecked. On insulating oxides and halides, the same method's changes were 0.73 J/m² off, against 0.84 for predicting none.", "properties": {}}, "known_limit": "The work to part is the strained film's, while the metal's surface energy is the unstrained one. The contact angle, the cap on the work of adhesion and any interface energy therefore mix the two, and may be biased where the strain changes the film's area by over 5%, as it does in this cell. The size of that bias wasn't calculated.", "warnings": ["This face's ending names its highest atoms, or an ionic crystal's highest cation, which needn't make up its whole outer plane."], "caution": "Some of these results are doubtful; see the notes after them.", "work_of_adhesion_J_per_m2": 1.03, "work_to_part_J_per_m2": 1.53, "work_to_part_before_sides_relax_J_per_m2": 1.73, "work_to_part_by_PET_MAD_J_per_m2": 0.98, "given_back_as_sides_relax_J_per_m2": {"film": 0.17, "ceramic": 0.04}, "contact_angle_degrees": 0, "metal_surface_energy_J_per_m2": 0.52, "ceramic_surface_energy_mean_of_both_faces_J_per_m2": 2.75, "first_layer_above_highest_ceramic_atom_angstrom": 2.05, "first_layer_to_nearest_ceramic_atom": {"In–W": {"least_angstrom": 2.89, "mean_angstrom": 3.57, "film_atoms": 15, "film_atoms_near_the_least": 4, "near_means_within_angstrom": 0.35}, "In–Si": {"least_angstrom": 2.73, "mean_angstrom": 2.86, "film_atoms": 15, "film_atoms_near_the_least": 14, "near_means_within_angstrom": 0.35}}, "in_the_top_angstrom_of_a_cell_of_the_bare_face": "3 Si", "area_angstrom2": 133.9, "film_principal_strains": [-0.0065, -0.0542], "angle_as_laid_between_film_shortest_in_plane_bond_and_face_shortest_repeat_degrees": 58.8, "k_mesh": [3, 2, 1], "crystals": ["W₅Si₃ is indexed in I4/mcm, with a = 9.601 Å, c = 4.930 Å, as DFT relaxed it. It started from the Materials Project's entry mp-31219, which PET-MAD relaxed first."], "structure_relaxed_by_PET_MAD": {"cell_angstrom": [[3.366, 9.269, 0.0], [-14.445, 0.0, 0.0], [0.0, 0.0, 34.566]], "elements": ["W", "W", "W", "W", "W", "W", "W", "W", "Si", "Si", "Si", "Si", "W", "W", "W", "W", "W", "W", "W", "W", "Si", "Si", "Si", "Si", "Si", "Si", "Si", "Si", "W", "W", "W", "W", "W", "W", "W", "W", "W", "W", "W", "W", "W", "W", "W", "W", "Si", "Si", "Si", "Si", "W", "W", "W", "W", "W", "W", "W", "W", "Si", "Si", "Si", "Si", "Si", "Si", "Si", "Si", "W", "W", "W", "W", "W", "W", "W", "W", "Si", "Si", "Si", "Si", "W", "W", "W", "W", "W", "W", "W", "W", "Si", "Si", "Si", "Si", "Si", "Si", "Si", "Si", "W", "W", "W", "W", "W", "W", "W", "W", "W", "W", "W", "W", "W", "W", "W", "W", "Si", "Si", "Si", "Si", "W", "W", "W", "W", "W", "W", "W", "W", "Si", "Si", "Si", "Si", "Si", "Si", "Si", "Si", "In", "In", "In", "In", "In", "In", "In", "In", "In", "In", "In", "In", "In", "In", "In", "In", "In", "In", "In", "In", "In", "In", "In", "In", "In", "In", "In", "In", "In", "In", "In", "In", "In", "In", "In", "In", "In", "In", "In", "In", "In", "In", "In", "In", "In", "In", "In", "In", "In", "In", "In", "In", "In", "In", "In", "In", "In", "In", "In", "In"], "positions_angstrom": [[-3.563, 3.916, 5.769], [-10.785, 3.916, 5.769], [-1.88, 8.55, 5.769], [-9.102, 8.55, 5.769], [-1.138, 3.035, 5.77], [-8.361, 3.035, 5.77], [0.544, 7.67, 5.77], [-6.678, 7.67, 5.77], [-3.191, 1.157, 5.5], [-10.413, 1.157, 5.5], [-1.508, 5.792, 5.5], [-8.73, 5.792, 5.5], [-0.924, 0.335, 6.568], [-8.146, 0.335, 6.568], [0.759, 4.969, 6.568], [-6.464, 4.969, 6.568], [-5.456, 1.98, 6.569], [-12.678, 1.98, 6.569], [-3.773, 6.614, 6.569], [-10.995, 6.614, 6.569], [-4.51, 4.259, 7.984], [-11.732, 4.259, 7.984], [-2.827, 8.893, 7.984], [-10.05, 8.893, 7.984], [-0.186, 2.692, 7.984], [-7.409, 2.692, 7.984], [1.497, 7.326, 7.984], [-5.726, 7.326, 7.984], [-2.771, 2.309, 7.965], [-9.994, 2.309, 7.965], [-1.088, 6.944, 7.965], [-8.311, 6.944, 7.965], [-3.608, 0.009, 7.967], [-10.83, 0.009, 7.967], [-1.925, 4.643, 7.967], [-9.147, 4.643, 7.967], [-5.428, 1.971, 9.3], [-12.65, 1.971, 9.3], [-3.745, 6.605, 9.3], [-10.968, 6.605, 9.3], [-0.952, 0.346, 9.299], [-8.175, 0.346, 9.299], [0.731, 4.98, 9.299], [-6.492, 4.98, 9.299], [-3.19, 1.16, 10.248], [-10.412, 1.16, 10.248], [-1.507, 5.794, 10.248], [-8.729, 5.794, 10.248], [-1.062, 3.008, 10.334], [-8.284, 3.008, 10.334], [0.621, 7.643, 10.334], [-6.601, 7.643, 10.334], [-3.636, 3.943, 10.335], [-10.859, 3.943, 10.335], [-1.953, 8.577, 10.335], [-9.176, 8.577, 10.335], [1.262, 3.476, 11.352], [-5.96, 3.476, 11.352], [2.945, 8.11, 11.352], [-4.277, 8.11, 11.352], [0.421, 1.159, 11.352], [-6.802, 1.159, 11.352], [2.104, 5.793, 11.352], [-5.119, 5.793, 11.352], [-4.478, 1.625, 12.373], [-11.702, 1.623, 12.364], [-2.797, 6.266, 12.361], [-10.021, 6.258, 12.369], [-1.902, 0.691, 12.374], [-9.121, 0.687, 12.372], [-0.213, 5.329, 12.363], [-7.44, 5.322, 12.366], [-2.36, 3.448, 12.458], [-9.568, 3.478, 12.458], [-0.66, 8.13, 12.463], [-7.89, 8.116, 12.459], [-0.099, 2.659, 13.391], [-7.316, 2.658, 13.394], [1.591, 7.295, 13.397], [-5.643, 7.3, 13.396], [-4.6, 4.292, 13.395], [-11.816, 4.296, 13.4], [-2.922, 8.933, 13.401], [-10.144, 8.928, 13.397], [-5.336, 1.942, 14.784], [-12.567, 1.947, 14.761], [-3.672, 6.578, 14.753], [-10.877, 6.566, 14.792], [-1.041, 0.382, 14.78], [-8.271, 0.371, 14.793], [0.653, 5.008, 14.756], [-6.572, 5.015, 14.765], [-0.246, 9.27, 14.767], [-7.472, 9.262, 14.747], [-1.928, 4.639, 14.696], [-9.152, 4.626, 14.743], [-2.769, 2.326, 14.772], [-9.995, 2.314, 14.722], [-1.087, 6.958, 14.716], [-8.31, 6.947, 14.722], [-4.563, 4.281, 16.141], [-11.782, 4.288, 16.155], [-2.874, 8.914, 16.14], [-10.097, 8.913, 16.128], [-0.137, 2.672, 16.136], [-7.362, 2.672, 16.129], [1.541, 7.311, 16.139], [-5.675, 7.31, 16.159], [-2.318, 3.56, 17.106], [-9.591, 3.433, 17.115], [-0.678, 8.077, 17.13], [-7.899, 8.054, 17.118], [-1.915, 0.71, 17.138], [-9.16, 0.708, 17.166], [-0.228, 5.332, 17.073], [-7.438, 5.309, 17.104], [-4.455, 1.63, 17.152], [-11.713, 1.628, 17.104], [-2.799, 6.261, 17.071], [-9.984, 6.255, 17.17], [0.441, 1.162, 18.195], [-6.808, 1.164, 18.159], [2.097, 5.805, 18.22], [-5.116, 5.785, 18.255], [-13.199, 3.479, 18.235], [-5.975, 3.491, 18.196], [-11.499, 8.116, 18.156], [-4.273, 8.116, 18.216], [-0.618, 14.263, 20.802], [0.658, 11.769, 19.689], [-5.295, 14.021, 19.668], [-2.217, 11.448, 20.691], [-0.36, 9.046, 19.847], [-8.032, 12.818, 20.545], [-5.237, 11.016, 20.304], [-3.291, 8.279, 20.804], [1.949, 15.404, 19.658], [-11.205, 12.936, 20.732], [-7.761, 9.663, 19.661], [-6.418, 7.016, 20.653], [-11.799, 9.702, 20.674], [-6.365, 16.687, 20.274], [-9.651, 15.905, 20.787], [0.644, 12.182, 23.54], [-11.678, 9.646, 23.678], [-2.566, 11.727, 23.682], [-0.438, 9.16, 23.268], [-12.968, 6.57, 23.708], [-5.648, 10.93, 23.412], [-3.615, 8.562, 23.71], [-1.679, 5.967, 23.448], [-10.59, 12.683, 23.639], [-8.735, 10.292, 22.515], [-6.863, 8.028, 23.664], [-1.546, 14.783, 23.653], [-9.84, 7.119, 23.394], [-4.491, 14.037, 22.643], [-7.499, 13.385, 23.61], [0.247, 14.434, 26.366], [-12.206, 11.963, 26.366], [-2.866, 13.816, 26.366], [-0.875, 11.345, 26.366], [-13.328, 8.873, 26.366], [-5.98, 13.199, 26.366], [-3.988, 10.727, 26.366], [-1.997, 8.255, 26.366], [-11.084, 15.052, 26.366], [-9.093, 12.581, 26.366], [-7.102, 10.109, 26.366], [-5.11, 7.637, 26.366], [-10.215, 9.491, 26.366], [-8.224, 7.02, 26.366], [-11.337, 6.402, 26.366], [-1.137, 13.018, 29.066], [0.855, 10.547, 29.066], [-4.25, 12.401, 29.066], [-2.258, 9.929, 29.066], [-0.267, 7.457, 29.066], [-7.363, 11.783, 29.066], [-5.372, 9.311, 29.066], [-3.38, 6.839, 29.066], [1.977, 13.636, 29.066], [-10.477, 11.165, 29.066], [-8.485, 8.693, 29.066], [-3.128, 15.49, 29.066], [-11.599, 8.075, 29.066], [-6.241, 14.872, 29.066], [-9.355, 14.254, 29.066]]}, "structure_relaxed_by_DFT": {"cell_angstrom": [[3.366, 9.269, 0.0], [-14.445, 0.0, 0.0], [0.0, 0.0, 34.566]], "elements": ["W", "W", "W", "W", "W", "W", "W", "W", "Si", "Si", "Si", "Si", "W", "W", "W", "W", "W", "W", "W", "W", "Si", "Si", "Si", "Si", "Si", "Si", "Si", "Si", "W", "W", "W", "W", "W", "W", "W", "W", "W", "W", "W", "W", "W", "W", "W", "W", "Si", "Si", "Si", "Si", "W", "W", "W", "W", "W", "W", "W", "W", "Si", "Si", "Si", "Si", "Si", "Si", "Si", "Si", "W", "W", "W", "W", "W", "W", "W", "W", "Si", "Si", "Si", "Si", "W", "W", "W", "W", "W", "W", "W", "W", "Si", "Si", "Si", "Si", "Si", "Si", "Si", "Si", "W", "W", "W", "W", "W", "W", "W", "W", "W", "W", "W", "W", "W", "W", "W", "W", "Si", "Si", "Si", "Si", "W", "W", "W", "W", "W", "W", "W", "W", "Si", "Si", "Si", "Si", "Si", "Si", "Si", "Si", "In", "In", "In", "In", "In", "In", "In", "In", "In", "In", "In", "In", "In", "In", "In", "In", "In", "In", "In", "In", "In", "In", "In", "In", "In", "In", "In", "In", "In", "In", "In", "In", "In", "In", "In", "In", "In", "In", "In", "In", "In", "In", "In", "In", "In", "In", "In", "In", "In", "In", "In", "In", "In", "In", "In", "In", "In", "In", "In", "In"], "positions_angstrom": [[-3.563, 3.916, 5.769], [-10.785, 3.916, 5.769], [-1.88, 8.55, 5.769], [-9.102, 8.55, 5.769], [-1.138, 3.035, 5.77], [-8.361, 3.035, 5.77], [0.544, 7.67, 5.77], [-6.678, 7.67, 5.77], [-3.191, 1.157, 5.5], [-10.413, 1.157, 5.5], [-1.508, 5.792, 5.5], [-8.73, 5.792, 5.5], [-0.924, 0.335, 6.568], [-8.146, 0.335, 6.568], [0.759, 4.969, 6.568], [-6.464, 4.969, 6.568], [-5.456, 1.98, 6.569], [-12.678, 1.98, 6.569], [-3.773, 6.614, 6.569], [-10.995, 6.614, 6.569], [-4.51, 4.259, 7.984], [-11.732, 4.259, 7.984], [-2.827, 8.893, 7.984], [-10.05, 8.893, 7.984], [-0.186, 2.692, 7.984], [-7.409, 2.692, 7.984], [1.497, 7.326, 7.984], [-5.726, 7.326, 7.984], [-2.771, 2.309, 7.965], [-9.994, 2.309, 7.965], [-1.088, 6.944, 7.965], [-8.311, 6.944, 7.965], [-3.608, 0.009, 7.967], [-10.83, 0.009, 7.967], [-1.925, 4.643, 7.967], [-9.147, 4.643, 7.967], [-5.428, 1.971, 9.3], [-12.65, 1.971, 9.3], [-3.745, 6.605, 9.3], [-10.968, 6.605, 9.3], [-0.952, 0.346, 9.299], [-8.175, 0.346, 9.299], [0.731, 4.98, 9.299], [-6.492, 4.98, 9.299], [-3.19, 1.16, 10.248], [-10.412, 1.16, 10.248], [-1.507, 5.794, 10.248], [-8.729, 5.794, 10.248], [-1.062, 3.008, 10.334], [-8.284, 3.008, 10.334], [0.621, 7.643, 10.334], [-6.601, 7.643, 10.334], [-3.636, 3.943, 10.335], [-10.859, 3.943, 10.335], [-1.953, 8.577, 10.335], [-9.176, 8.577, 10.335], [1.262, 3.476, 11.352], [-5.96, 3.476, 11.352], [2.945, 8.11, 11.352], [-4.277, 8.11, 11.352], [0.421, 1.159, 11.352], [-6.802, 1.159, 11.352], [2.104, 5.793, 11.352], [-5.119, 5.793, 11.352], [-4.476, 1.627, 12.369], [-11.703, 1.62, 12.362], [-2.793, 6.262, 12.352], [-10.017, 6.257, 12.364], [-1.906, 0.692, 12.369], [-9.128, 0.689, 12.364], [-0.223, 5.329, 12.354], [-7.446, 5.32, 12.361], [-2.357, 3.456, 12.466], [-9.572, 3.482, 12.467], [-0.661, 8.127, 12.463], [-7.887, 8.116, 12.468], [-0.098, 2.662, 13.386], [-7.323, 2.657, 13.385], [1.586, 7.29, 13.388], [-5.64, 7.297, 13.388], [-4.599, 4.295, 13.386], [-11.822, 4.295, 13.39], [-2.924, 8.925, 13.388], [-10.143, 8.923, 13.386], [-5.341, 1.948, 14.756], [-12.564, 1.954, 14.752], [-3.666, 6.575, 14.739], [-10.878, 6.564, 14.77], [-1.041, 0.378, 14.756], [-8.278, 0.365, 14.768], [0.642, 5.003, 14.74], [-6.575, 5.018, 14.748], [-0.25, 9.268, 14.755], [-7.485, 9.264, 14.759], [-1.933, 4.635, 14.719], [-9.148, 4.622, 14.757], [-2.768, 2.325, 14.772], [-9.993, 2.315, 14.732], [-1.085, 6.958, 14.718], [-8.31, 6.949, 14.732], [-4.571, 4.281, 16.118], [-11.788, 4.287, 16.128], [-2.885, 8.918, 16.115], [-10.11, 8.908, 16.112], [-0.14, 2.668, 16.114], [-7.36, 2.662, 16.11], [1.544, 7.305, 16.113], [-5.677, 7.308, 16.126], [-2.329, 3.548, 17.094], [-9.597, 3.433, 17.106], [-0.681, 8.086, 17.101], [-7.903, 8.06, 17.106], [-1.935, 0.688, 17.112], [-9.154, 0.725, 17.138], [-0.242, 5.336, 17.068], [-7.439, 5.322, 17.09], [-4.47, 1.602, 17.117], [-11.71, 1.631, 17.097], [-2.788, 6.258, 17.065], [-9.982, 6.264, 17.144], [0.433, 1.16, 18.171], [-6.806, 1.151, 18.155], [2.094, 5.803, 18.18], [-5.107, 5.79, 18.212], [-13.206, 3.486, 18.194], [-5.981, 3.486, 18.176], [-11.516, 8.108, 18.145], [-4.281, 8.116, 18.174], [-0.591, 14.382, 20.745], [0.674, 11.88, 19.627], [-5.351, 13.99, 19.614], [-2.188, 11.524, 20.629], [-0.317, 9.128, 19.8], [-8.029, 12.785, 20.433], [-5.246, 10.969, 20.283], [-3.304, 8.394, 20.719], [1.986, 15.537, 19.658], [-11.181, 13.013, 20.676], [-7.745, 9.579, 19.615], [-6.465, 6.968, 20.519], [-11.802, 9.772, 20.59], [-6.435, 16.646, 20.258], [-9.597, 15.909, 20.72], [0.662, 12.145, 23.429], [-11.628, 9.634, 23.579], [-2.582, 11.731, 23.614], [-0.461, 9.176, 23.348], [-12.98, 6.626, 23.631], [-5.638, 10.935, 23.424], [-3.576, 8.519, 23.606], [-1.656, 5.93, 23.384], [-10.544, 12.663, 23.563], [-8.68, 10.339, 22.452], [-6.827, 8.023, 23.553], [-1.529, 14.775, 23.58], [-9.8, 7.114, 23.372], [-4.466, 14.056, 22.545], [-7.483, 13.412, 23.521], [0.251, 14.427, 26.263], [-12.202, 11.955, 26.263], [-2.862, 13.809, 26.263], [-0.87, 11.337, 26.263], [-13.324, 8.866, 26.263], [-5.975, 13.191, 26.263], [-3.984, 10.719, 26.263], [-1.992, 8.248, 26.263], [-11.08, 15.045, 26.263], [-9.089, 12.573, 26.263], [-7.097, 10.101, 26.263], [-5.106, 7.63, 26.263], [-10.211, 9.484, 26.263], [-8.219, 7.012, 26.263], [-11.332, 6.394, 26.263], [-1.132, 13.011, 28.962], [0.859, 10.539, 28.962], [-4.246, 12.393, 28.962], [-2.254, 9.921, 28.962], [-0.263, 7.45, 28.962], [-7.359, 11.775, 28.962], [-5.368, 9.303, 28.962], [-3.376, 6.832, 28.962], [1.981, 13.629, 28.962], [-10.472, 11.157, 28.962], [-8.481, 8.686, 28.962], [-3.124, 15.483, 28.962], [-11.594, 8.068, 28.962], [-6.237, 14.865, 28.962], [-9.35, 14.247, 28.962]]}, "work_of_adhesion_is_capped": "The calculated work to part is larger than the metal's own work of cohesion, so the work of adhesion is the latter. The work to part is the interface's, and a margin of under about 0.1 J/m² doesn't settle which would break first.", "notes_on_the_results": {"warnings": ["The first layer's atoms have moved sideways against one another by 0.6 Å in rms, so that layer has turned or rearranged under the rest of the film, and the results are for that structure. In PET-MAD this placing takes 0.98 J/m² to part, against a median of 0.96 for all 16.", "In every placing that PET-MAD tried, some atom left its layer, so this interface is not abrupt."]}, "run_times": ["search of a film's placings with PET-MAD (188 atoms): 269 s on 16 vCPUs (AMD EPYC).", "r²SCAN+rVV10 relaxation of a slab (188 atoms): 296 s on 60 vCPUs (Intel Xeon).", "r²SCAN+rVV10 relaxation of a slab, 4 runs (60 to 128 atoms): 89 to 1,148 s each on 16 vCPUs (AMD EPYC, Intel Xeon)."]}